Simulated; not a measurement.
{"formula": "C20H30Cl2O2P2Pt", "space_group": "P-1", "property": "relaxed structure and formation energy", "method": {"name": "r²SCAN+rVV10", "program": "dft", "known_error": "On molecular and organic crystals with hydrogen in our tests, none with a Hubbard U, it put 14 formation energies 0.1 eV per atom below their measured enthalpies, and made volumes 5% too small, on average. Its competing phases and elements may have used any of our builds. Put on one zero, their energies agreed within 0.13 meV per atom in nine of ten, but about one magnetic run in fifty ended in another state."}, "notes": ["The values with spin–orbit coupling rest on a further run, with no atom moved. All the others leave it out.", "The hull is built from a list of measured and predicted phases of these elements, in the same method. Most of those were relaxed by a learned potential and then loosely by DFT, which in a few left the potential's cell as it was.", "In our tests the cohesive energies of 22 transition metals missed by 0.4 eV per atom on average, and a compound carries its elements' errors in proportion.", "The formation energy leaves out zero-point energy, which matters with so much hydrogen.", "The cohesive energy is relative to free atoms, and not to free molecules.", "An organic compound can lie far above the hull and still keep, since its bonds change only over high barriers.", "The groups are judged by their atoms' distances, and leave out bonds to metals.", "A label such as H1 counts that element's sites, in the structure's order.", "Our list of phases has no other structure of this formula, so none was compared.", "In a crystal of molecules, the gap in r²SCAN+rVV10 was typically 35 to 45% narrower than by G₀W₀ in our tests.", "With spin–orbit coupling a gap in r²SCAN+rVV10 is usually too narrow, so it needn't be nearer the real one than the gap without."], "structure": {"cell": {"a": 7.869, "b": 7.752, "c": 9.385, "alpha": 100.65, "beta": 102.79, "gamma": 97.73}, "sites": [["Pt", "1a", 0, 0, 0], ["H", "2i", 0.0228, 0.3709, 0.4888], ["H", "2i", 0.1026, 0.2978, 0.736], ["H", "2i", 0.1565, 0.7054, 0.8516], ["H", "2i", 0.1417, 0.4585, -0.0045], ["H", "2i", 0.1776, 0.6447, 0.2604], ["H", "2i", 0.2814, 0.0612, 0.7743], ["H", "2i", 0.3028, 0.9767, 0.3148], ["H", "2i", 0.2956, 0.3149, 0.9708], ["H", "2i", 0.282, 0.568, 0.4181], ["H", "2i", 0.3789, 0.9009, 0.5621], ["H", "2i", 0.3702, 0.5483, 0.0415], ["H", "2i", 0.4117, 0.6801, 0.3193], ["H", "2i", 0.4207, 0.5459, 0.7489], ["H", "2i", 0.4819, 0.2244, 0.1921], ["H", "2i", 0.4944, 0.3438, 0.376], ["C", "2i", 0.1049, 0.2714, 0.5056], ["C", "2i", 0.1488, 0.2285, 0.6448], ["C", "2i", 0.1621, 0.1828, 0.3862], ["C", "2i", 0.2488, 0.0964, 0.6661], ["C", "2i", 0.2613, 0.049, 0.4076], ["C", "2i", 0.2737, 0.4333, 0.0426], ["C", "2i", 0.3038, 0.0063, 0.5469], ["C", "2i", 0.2958, 0.41, 0.2035], ["C", "2i", 0.2897, 0.5858, 0.3067], ["C", "2i", 0.4729, 0.3524, 0.2588], ["P", "2i", 0.1061, 0.2398, 0.2054], ["O", "2i", 0.0446, 0.6406, 0.7806], ["Cl", "2i", 0.2791, 0.9235, 0.0265]], "relaxed_in": "r²SCAN+rVV10", "before_relaxation": {"source": "a measured one from the Crystallography Open Database", "space_group": "P-1", "cell": {"a": 7.955, "b": 8.069, "c": 9.667, "alpha": 101.8, "beta": 104.01, "gamma": 96.4}, "sites": [["Pt", "1a", 0, 0, 0], ["H", "2i", 0.0602, 0.3718, 0.4813], ["H", "2i", 0.1279, 0.3059, 0.7075], ["H", "2i", 0.1333, 0.6977, 0.8393], ["H", "2i", 0.1468, 0.4399, 0.0084], ["H", "2i", 0.1978, 0.6068, 0.2785], ["H", "2i", 0.2687, 0.0779, 0.7403], ["H", "2i", 0.2792, 0.9786, 0.3203], ["H", "2i", 0.284, 0.3216, 0.9786], ["H", "2i", 0.3179, 0.542, 0.4036], ["H", "2i", 0.3432, 0.9138, 0.5465], ["H", "2i", 0.3456, 0.5199, 0.0432], ["H", "2i", 0.4027, 0.6439, 0.3087], ["H", "2i", 0.4342, 0.5862, 0.7583], ["H", "2i", 0.4678, 0.2245, 0.1708], ["H", "2i", 0.4879, 0.3068, 0.3368], ["C", "2i", 0.1184, 0.2799, 0.4941], ["C", "2i", 0.1583, 0.2399, 0.6293], ["C", "2i", 0.1651, 0.1834, 0.3773], ["C", "2i", 0.242, 0.1042, 0.649], ["C", "2i", 0.2487, 0.0454, 0.3979], ["C", "2i", 0.2653, 0.4215, 0.0427], ["C", "2i", 0.2868, 0.0066, 0.5332], ["C", "2i", 0.2967, 0.3944, 0.1983], ["C", "2i", 0.3045, 0.5623, 0.3073], ["C", "2i", 0.4708, 0.3288, 0.2409], ["P", "2i", 0.1098, 0.2356, 0.1997], ["O", "2i", 0.0371, 0.6449, 0.7875], ["Cl", "2i", 0.2744, 0.9218, 0.0232]]}}, "values": {"formation_energy_eV_per_atom": -0.249, "energy_above_hull_meV_per_atom": 99, "cohesive_energy_eV_per_atom": 4.56, "band_gap_eV": 3.18, "gap_is_direct": false, "least_direct_gap_eV": 3.23, "density_g_per_cm3": 1.94, "volume_Å3_per_atom": 9.46, "magnetic_order": "none", "formation_energy_with_spin_orbit_eV_per_atom": -0.247, "band_gap_with_spin_orbit_eV": 3.03, "least_direct_gap_with_spin_orbit_eV": 3.08, "covalent_groups_of_non_metals_per_formula_unit": {"C10H15OP": 2}, "dimensions_of_bonding": 0, "is_polar": false, "nearest_neighbours_Å": {"H–O": 0.98, "H–C": 1.08, "C–C": 1.39, "P–O": 1.61, "H–Cl": 2.08, "Pt–Cl": 2.32}, "neighbours": {"Pt": "2 Cl at 2.32 Å and 2 P at 2.33 Å [PtCl₂P₂ square]", "H1, H2, H4, H5, H6, H7, H8, H9, H10, H11, H12, H13, H14 and H15": "1 C at 1.08 to 1.09 Å", "H3": "1 O at 0.98 Å, facing 1 Cl at 2.08 Å (O–H···Cl 146°)", "C1, C2, C4, C5 and C7": "1 H at 1.08 to 1.09 Å and 2 C at 1.39 to 1.40 Å (C–C–C 120°)", "C3": "2 C at 1.40 Å (119° apart) and 1 P at 1.81 Å", "C6, C9 and C10": "3 H at 1.09 Å and 1 C at 1.53 Å", "C8": "3 C at 1.53 Å and 1 P at 1.86 Å", "P": "1 O at 1.61 Å, 2 C at 1.81 and 1.86 Å and 1 Pt at 2.33 Å", "O": "1 H at 0.98 Å and 1 P at 1.61 Å", "Cl": "1 H at 2.08 Å (bonded to another atom) and 1 Pt at 2.32 Å"}, "lowest_mixture_of_other_formulas": [{"formula": "CH4", "space_group": "I-43m", "share_of_atoms": 0.526, "formation_energy_eV_per_atom": -0.258, "structure_is_from": "the Materials Project"}, {"formula": "C", "share_of_atoms": 0.246}, {"formula": "(H3O)Cl", "space_group": "R3m", "share_of_atoms": 0.175, "formation_energy_eV_per_atom": -0.969, "structure_is_from": "the Materials Project"}, {"formula": "PtP2", "space_group": "Pa-3", "share_of_atoms": 0.053, "formation_energy_eV_per_atom": -0.797, "structure_is_from": "the Materials Project"}], "energy_above_that_mixture_meV_per_atom": 99}, "measured": ["Measured at an unlisted temperature: a = 7.955 Å, b = 8.069 Å, c = 9.667 Å, α = 101.80°, β = 104.01° and γ = 96.40° (Achard et al., Organometallics, 2010; COD 4066732). The relaxed volume is 7.1% smaller. In the measured cell, the relaxed fractional coordinates put every atom but H within 0.24 Å of its measured place, and every H within 0.42 Å. A measured place of H is often rough, above all where it was found with X-rays, which hardly see H and put it too near the atom that it is bonded to."], "notes_on_the_results": {"notes": ["DFT reaches this structure both by itself and after a learned potential has taken the relaxation's first steps. No distortion of lower symmetry was looked for, except any that an order of spins or orbitals brings, so the crystal may be unstable against one.", "Its volume ends 7% smaller than in the measured structure from which it began. The calculation leaves out thermal and zero-point expansion.", "The strongest bonds, judged by their lengths, form separate PtH₃₀C₂₀P₂O₂Cl₂ groups, and the shortest contact between those is H–H at 2.06 Å. Between atoms other than H it is C–C at 3.40 Å.", "The formation energy is relative to fcc Pt, H₂ molecules, graphite, black P (measured enthalpies usually start from red P or else from white P, which lies higher), O₂ molecules and Cl₂ molecules.", "No moments survive from a start with parallel spins.", "The band gap is indirect, from the zone-boundary point k = (0.5, 0, 0) to a point near k = (0.12, −0.08, 0.2). The least direct gap lies at the zone-boundary point k = (0.5, 0, 0). Here k is in the reciprocal axes of the conventional cell."]}, "run_times": {"relaxation_and_ground_state": ["The learned potential PET-MAD, first guess at the structure, which DFT may not use (57 atoms): 24 s on 4 vCPUs (Intel Xeon).", "r²SCAN+rVV10 single point, 3 runs (57 atoms, 18 k-points): from 9 s to 15 s (spin-polarised) on 16 vCPUs (AMD EPYC), summing to 38 s.", "r²SCAN+rVV10 relaxation, 5 runs (57 atoms): from 7 s (18 k-points, 2 steps) to 33 s (18 k-points, 13 steps) on 16 vCPUs (AMD EPYC), summing to 1.9 min.", "r²SCAN+rVV10 single point with band energies, 3 runs (57 atoms, 18 k-points): from 11 s (bands at 15 k-points) to 30 s (bands at 107 k-points) on 16 vCPUs (AMD EPYC), summing to 62 s.", "r²SCAN+rVV10+SOC single point with band energies, 2 runs (57 atoms, 18 k-points): 26 s (bands at 13 k-points) and 30 s (with a search for the band edges over many further k-points) on 16 vCPUs (AMD EPYC).", "Together these used 74 vCPU-minutes."]}}